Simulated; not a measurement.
{"formula": "NaEuVO4", "space_group": "Cmcm", "property": "plasma frequency and Fermi velocity", "method": {"name": "r²SCAN", "program": "The DFT code and BoltzTraP2 26.3.1", "known_error": "In our tests on 28 metals, its plasma frequencies missed the measured ones by 13% in the median and were mostly too high, most of all in the magnets Fe and FeSn, at 1.7 and 2.6 times the measured."}, "notes": ["BoltzTraP2 interpolated the bands from 456 irreducible k-points. The sums over the Fermi surface are at 300 K, without spin–orbit coupling. The plasma frequency is Drude's, unscreened. All electrons are taken to have one mean free path λ, which isn't calculated. Correlations that make electrons heavier are left out.", "r²SCAN puts europium's filled 4f states too high, so the real crystal may be a semiconductor, with no Fermi surface.", "These are the figures of the magnetic order that is given, and can change much with that order.", "The remaining notes are on the crystal's structure and ground state.", "r²SCAN can make the volume of a compound of divalent Eu 5% too small.", "r²SCAN can choose the wrong magnetic order in a metal."], "caution": "Some of these results are doubtful; see the notes after them.", "structure": {"cell": {"a": 6.019, "b": 9.441, "c": 7.297}, "sites": [["Na", "4c", 0, 0.3242, 0.25], ["Eu", "4a", 0, 0, 0], ["V", "4c", 0, 0.6452, 0.25], ["O", "8f", 0, 0.2517, 0.5581], ["O", "8g", 0.2352, 0.5348, 0.25]], "relaxed_in": "r²SCAN", "starting_structure": "a calculated one from the Open Quantum Materials Database"}, "values": {"plasma_frequency_eV": 0.32, "rms_fermi_velocity_1e5_m_per_s": 0.93, "resistivity_times_mean_free_path_1e-16_ohm_m2": 640, "lowest_plasma_frequency_eV": 0.22, "highest_plasma_frequency_eV": 0.39, "resistivity_times_mean_free_path_along_best_axis_1e-16_ohm_m2": 513, "resistivity_times_mean_free_path_along_worst_axis_1e-16_ohm_m2": 856, "spin_polarisation_of_current_percent": 100}, "ground_state": {"method": "r²SCAN", "program": "dft", "energy_above_hull_meV_per_atom": 18, "magnetic_order": "ferromagnetic"}, "notes_on_the_results": {"notes": ["The plasma frequency is 0.39 eV along a, 0.32 along b and 0.22 along c, with a root mean square of 0.32.", "The resistivity times λ is 513 × 10⁻¹⁶ Ω m² along a, 638 along b and 856 along c, with a harmonic mean of 640.", "The mean plasma frequency is 0.32 eV for the majority spin and 0.00 eV for the minority spin, which add in squares. In these sums the two spins have 0.07 and 0.00 states per eV and atom. With one relaxation time, the current's spin polarisation is 100%, in favour of the majority spin.", "In this method it has few carriers, whose number rests on a slight overlap of the bands, so these figures are only rough.", "The remaining notes are on the crystal's structure and ground state.", "r²SCAN puts europium's filled 4f states too high, which often closes a gap, and then makes its magnetic order unreliable. In that functional the crystal's electrons nearly fill whole bands, so the real one may well be a semiconductor."]}, "run_times": {"this_property": ["r²SCAN single point with band energies, 5 runs (14 atoms, 512 k-points, spin-polarised): from 19 s (bands at 186 k-points) to 86 s (bands at 320 k-points) on 16 vCPUs, summing to 4.5 min.", "BoltzTraP2, band interpolation and Boltzmann transport, 3 runs (14 atoms, 19 bands): from 7 s (69 irreducible k-points) to 8 s (456 irreducible k-points) on 4 vCPUs (AMD EPYC), summing to 23 s.", "Together these used 74 vCPU-minutes."]}}